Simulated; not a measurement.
{"formula": "C16H20FeN14S2", "space_group": "P-1", "property": "Seebeck coefficient against doping and temperature", "of": {"carriers": "electrons"}, "method": {"name": "Boltzmann equation at a constant relaxation time, on r²SCAN's bands with spin–orbit coupling and without rVV10", "program": "The DFT code and BoltzTraP2 26.3.1", "known_error": "In our only tests with gaps over 1 eV in r²SCAN, on three oxides and TiCoSb, whose gaps reach 2.2 eV, it fell short of all 14 measured coefficients, typically by a third. Our checks add no k-points between the lines that a note describes, so a value can occasionally be off by several times what they show, above all where many bands cross near an edge, as in a supercell."}, "notes": ["Each mass is that of one parabolic band with as many electrons and the same conductivity or Seebeck coefficient.", "The values without an axis are for grains of all orientations side by side. In so low a symmetry the axes are the conductivity's principal ones, which are found anew at each doping and temperature.", "While one sign of carrier conducts, the coefficient depends on how the relaxation time changes with energy, and not on its length. The second set of values has scattering in proportion to the density of states, which in doped crystals missed measurements by more, nearly always falling short, and sometimes had the wrong sign.", "Doping only moves the Fermi level in the static crystal's bands, which is crude at 10²¹ per cm³. Phonon drag and polarons are left out, and whether the crystal can be so doped or so heated isn't calculated.", "The remaining notes are on the crystal's structure and ground state.", "The gap in r²SCAN+rVV10 is typically 20 to 30% too narrow, by our tests."], "caution": "Some of these results are doubtful; see the notes after them.", "values": {"net_doping_per_cm3": [1e+18, 1e+19, 1e+20, 1e+21], "seebeck_coefficient_microvolt_per_K": {"300 K": [-729, -531, -331, -119], "600 K": [-764, -565, -366, -164], "900 K": [-796, -597, -399, -200]}, "seebeck_coefficient_with_scattering_by_density_of_states_microvolt_per_K": {"300 K": [-744, -546, -347, -141], "600 K": [-788, -590, -391, -192], "900 K": [-825, -626, -428, -231]}, "seebeck_coefficient_by_axis_microvolt_per_K": {"best conducting": {"300 K": [-733, -534, -335, -124], "600 K": [-765, -566, -368, -165], "900 K": [-794, -595, -397, -198]}, "second": {"300 K": [-725, -526, -327, -113], "600 K": [-755, -556, -357, -152], "900 K": [-787, -588, -390, -190]}, "third": {"300 K": [-724, -526, -326, -116], "600 K": [-781, -582, -384, -188], "900 K": [-824, -625, -427, -230]}}, "conductivity_over_relaxation_time_1e18_per_ohm_m_s": {"300 K": [0.0012, 0.012, 0.12, 0.98], "600 K": [0.00072, 0.0071, 0.07, 0.61], "900 K": [0.00054, 0.0054, 0.053, 0.48]}, "conductivity_over_relaxation_time_by_axis_1e18_per_ohm_m_s": {"best conducting": {"300 K": [0.002, 0.02, 0.19, 1.6], "600 K": [0.0012, 0.012, 0.12, 1.0], "900 K": [0.0009, 0.0089, 0.089, 0.81]}, "second": {"300 K": [0.0012, 0.012, 0.12, 0.98], "600 K": [0.0007, 0.0069, 0.068, 0.58], "900 K": [0.0005, 0.005, 0.049, 0.44]}, "third": {"300 K": [0.00042, 0.0042, 0.041, 0.33], "600 K": [0.00026, 0.0026, 0.025, 0.22], "900 K": [0.00022, 0.0022, 0.022, 0.2]}}, "fermi_level_above_the_conduction_band_bottom_eV": {"300 K": [-0.19, -0.13, -0.07, 0.0], "600 K": [-0.41, -0.29, -0.17, -0.04], "900 K": [-0.63, -0.45, -0.27, -0.08]}, "conductivity_mass_in_electron_masses": {"300 K": [23, 23, 24, 29], "600 K": [39, 39, 40, 46], "900 K": [52, 52, 53, 59]}, "seebeck_mass_in_electron_masses": {"300 K": [6.2, 6.2, 6.0, 4.5], "600 K": [4.1, 4.0, 4.0, 3.5], "900 K": [3.5, 3.5, 3.4, 3.2]}, "highest_power_factor_over_relaxation_time_1e10_W_per_m_K2_s": {"300 K": 1.9, "600 K": 1.7, "900 K": 1.9}, "doping_at_that_power_factor_per_cm3": {"300 K": 4e+20, "600 K": 7e+20, "900 K": 1e+21}, "seebeck_coefficient_at_that_power_factor_microvolt_per_K": {"300 K": -208, "600 K": -198, "900 K": -200}, "gap_of_these_bands_eV": 2.7}, "structure": {"cell": {"a": 7.714, "b": 8.412, "c": 9.504, "alpha": 76.1, "beta": 70.48, "gamma": 63.5}, "sites": [["Fe", "1a", 0, 0, 0], ["C", "2i", 0.1286, 0.31, 0.8893], ["C", "2i", 0.1574, 0.0232, 0.248], ["C", "2i", 0.1744, 0.1722, 0.7118], ["C", "2i", 0.2258, 0.5021, 0.4166], ["C", "2i", 0.3252, 0.6871, 0.8453], ["C", "2i", 0.3519, 0.3393, 0.5037], ["C", "2i", 0.354, 0.5569, 0.2701], ["C", "2i", 0.4479, 0.7889, 0.9538], ["N", "2i", 0.0831, 0.0327, 0.1547], ["N", "2i", 0.0997, 0.1746, 0.86], ["N", "2i", 0.2144, 0.391, 0.7681], ["N", "2i", 0.2426, 0.3013, 0.6563], ["N", "2i", 0.2717, 0.8144, 0.9305], ["N", "2i", 0.3962, 0.3464, 0.1103], ["N", "2i", 0.4774, 0.4095, 0.1786], ["H", "2i", 0.0915, 0.3448, 1.0008], ["H", "2i", 0.1173, 0.4712, 0.391], ["H", "2i", 0.1443, 0.6164, 0.4826], ["H", "2i", 0.1775, 0.0834, 0.6449], ["H", "2i", 0.2289, 0.6605, 0.8025], ["H", "2i", 0.2584, 0.6653, 0.2055], ["H", "2i", 0.4078, 0.2204, 0.4473], ["H", "2i", 0.4568, 0.6017, 0.288], ["H", "2i", 0.4817, 0.3539, 0.5122], ["H", "2i", 0.4587, 0.8694, 0.0206], ["S", "2i", 0.2678, 1.0018, 0.3738]], "relaxed_in": "r²SCAN+rVV10", "starting_structure": "a measured one from the Crystallography Open Database"}, "ground_state": {"method": "r²SCAN+rVV10", "program": "dft", "energy_above_hull_meV_per_atom": 214, "magnetic_order": "none"}, "notes_on_the_results": {"notes": ["The electrons are so heavy that they may hop rather than move in bands, which the calculation assumes.", "The bands have a gap of 2.70 eV, against a gap of 2.72 eV without spin–orbit coupling.", "Within 0.3 eV of their bottom, the conduction bands have minima at the zone-boundary point k = (0.5, 0, 0.5) (one valley), at the zone-boundary point k = (0, 0, 0.5) (one valley, 0.09 eV higher) and at the zone-boundary point k = (0.5, 0.5, 0.5) (one valley, 0.22 eV higher). Here k is in the reciprocal axes of the conventional cell. Valleys with a barrier of under 15 meV between them count as one. Where two bands cross, the interpolation can make the crossing look like a valley.", "The sums count the calculated bands' states within 1.2 eV of the band edges, with BoltzTraP2's limit on the Fermi function's argument (fd._FD_XMAX) set to 60. For the second set, our script finds the mean squared velocity at each energy in bins of 0.005 meV, on up to eight randomly shifted k-meshes.", "BoltzTraP2 interpolated the bands from 322 k-points that symmetry leaves distinct, and misses further points near the edges by about 1 meV. The crystal's lattice planes lie up to 8.9 Å apart, so each k-point near a band edge was put on a line of 16 across the zone, at right angles to those planes. As a check, the sums were repeated with lines of half as many, and with a Fourier series that is smoother from one line to the next, each time with other random shifts. That changes the given tables of Seebeck coefficients and conductivities by 1% or less, with a coefficient's size taken as at least 86 μV/K and at most 500.", "The highest power factor is sought among the dopings of 10¹⁷ to 10²¹ per cm³ that give the coefficient the carriers' own sign, and leave the Fermi level within 0.5 eV of the gap. At 900 K it is still rising at one of those limits.", "The remaining notes are on the crystal's structure and ground state.", "Its volume ends 9% smaller than in the measured structure from which it began. The calculation leaves out thermal and zero-point expansion.", "An atom of Fe has a shortest bond of 1.91 Å, against 2.11 in the starting structure. So it may have ended in a lower spin state than the real crystal's, and then the structure, moments and gap aren't the real one's."]}, "run_times": {"this_property": ["r²SCAN single point, 2 runs (53 atoms): 8 s (18 k-points) and 22 s (80 k-points) on 16 vCPUs (AMD EPYC).", "r²SCAN single point with band energies, 2 runs (53 atoms, 18 k-points): 21 s (bands at 29 k-points) and 28 s (bands at 94 k-points) on 16 vCPUs (AMD EPYC).", "r²SCAN+SOC single point with band energies, 2 runs (53 atoms, 18 k-points): 65 s (bands at 42 k-points) and 91 s (bands at 40 k-points) on 16 vCPUs (Intel Xeon).", "r²SCAN+SOC single point with band energies, 2 runs (53 atoms, 18 k-points, bands at 143 k-points): 1.9 to 3.5 min each on 16 vCPUs (Intel Xeon).", "BoltzTraP2, band interpolation and Boltzmann transport, 3 runs (53 atoms, 12 bands): from 9 s (162 irreducible k-points) to 15 s (322 irreducible k-points) on 4 vCPUs (AMD EPYC), summing to 38 s.", "BoltzTraP2, band interpolation and search for valleys (53 atoms, 12 bands, 42 irreducible k-points): 2 s on 4 vCPUs (Intel Xeon).", "Together these used 2.5 vCPU-hours."]}}